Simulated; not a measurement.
{"material": "Hf0.75Zr0.25O2 with Gd on 12.5% of the cation sites and compensating vacancies on 3.12% of the O sites, stress-free", "series": ["Fluorite oxides with 4 Gd on cation sites and 2 anion vacancies, in a cell of 32 formula units, stress-free: the host changes", "Hf0.75Zr0.25O2 with 4 X on cation sites and 2 anion vacancies, in a cell of 32 formula units, stress-free: the element X changes", "Hf0.75Zr0.25O2 with 2n Gd on cation sites and n anion vacancies, in a cell of 32 formula units, stress-free: the number n changes"], "method": "Plane-wave PAW DFT in our DFT code, with static nuclei, in a neutral periodic cell of 32 formula units, Hf21Zr7Gd4O62. Structures were searched with the learned potential PET-MAD, which also proposed the steps, and relaxed on r²SCAN+rVV10's forces at the k-point (¼, ¼, ¼). Values in r²SCAN, PBEsol and LDA are each relaxed again in that functional, on its own lattice, and HSE06's are single points on the r²SCAN+rVV10 structures. Energies, gaps and charges are taken on four k-points that include Γ, after a search for lower electronic states, which also tries spin in the main method, and in the others if the gap is narrow. A gap is between the last filled and the first empty level there, a defect's included. The smooth cutoff is centred at 570 eV, or 510 eV in HSE06. The cell's edges are free and its angles held. The polar phase's long axis is a, its polar and spacer layers alternate along b, and its polar axis is c. Space groups are those of the pure oxides. The starting state was tested for a plateau by relaxing its atoms further, towards 0.001 eV/Å, and then its cell if they moved, and any fall of over 0.5 meV per formula unit was kept. The reversed states and any minimum on a route weren't tested so. The cations are in one fixed quasi-random arrangement. The 4f shell of Gd is held in the core. Coordinations are Hoppe's effective ones, with their weighted bond lengths. The dopants' and vacancies' sites aren't searched again in the reversed state, so it can differ in energy. Uniform reversal is a climbing elastic band on which the rows of anions along c are held in step, as is the ions' net shift along a and b. The atoms are otherwise free. A barrier is its top over the starting state. That top wasn't tested for a second unstable direction, so a lower way may lie beside it. The polarisation is half the charge that a reversal moves along c, by Berry phases. Those phases, and the images' and the reversed state's energies, are at (¼, ¼, ¼). The steepest slope is the field along c at which the band's own path would run downhill throughout. Nothing is relaxed in a field, so it only estimates the intrinsic coercive field. Real films switch by nuclei and moving walls, at lower fields. The free path holds no atoms, and its barrier depends on the cell's size. It was searched with PET-MAD, on which its way between the saddles rests. The other methods have only the saddle that is highest in the main one.", "known_errors": ["The checks against measurements give mean differences, for r²SCAN+rVV10 unless another method is named. Our marks were set beforehand. A value's is in brackets, and changes between compositions or stresses have to be within 50% of their size, with 80% going the right way.", "The polarisation by the tetragonal route, against spontaneous ones inferred from Y-doped HfO2 films: 12% off on 3 values (mark 20%). This met our marks.", "That polarisation, against √3 times the remanent one of (111) HfO2 films with Ce, Y or Zr: 2.1 times as large on 5 values (mark 20%); the changes are 46% off; 2 of 2 go the right way. This missed our marks. A remanent value counts only the part of a film that is polar and switches.", "The steepest slope of a uniform reversal's energy against its polarisation, on the route where it's least, against the coercive fields along c of (111) HfO2 films with Ce, Y or Zr: 7.7 times as large on 5 values (mark 50%). This missed our marks. Films switch by nuclei and moving walls.", "Barriers have no measured values. Other dopants weren't checked, nor the effects of vacancies or strain.", "VASP's r²SCAN+rVV10 differs by 4% on 22 barriers (of 74 meV per formula unit on average).", "In undoped crystals, on 24 barriers (of 106 meV per formula unit on average), the differences from the RPA are 5% for r²SCAN+rVV10, 7% for r²SCAN, 5% for PBEsol, 9% for LDA and 12% for HSE06.", "The free path is searched twice, the second time harder, and the lower sound one is kept. ", "Our DFT code warns that the Berry phases' mesh is coarse, but 2×2×4 k-points changed 15 polarisations by 0.3% at most.", "Another quasi-random arrangement of the dopants changed 48 uniform barriers by 11% on average, and 37 meV per formula unit at most."], "doubts": ["Some of these results are doubtful; see the notes after them."], "starting_state": {"r²SCAN+rVV10": {"a_b_c_A": [5.263, 5.075, 5.127], "volume_per_cation_site_A3": 34.23, "by_element": {"Gd": {"coordination": 6.8, "bond_A": 2.319, "bader_charge_e": 2.21}, "Hf": {"coordination": 6.5, "bond_A": 2.125, "bader_charge_e": 2.72}, "Zr": {"coordination": 6.5, "bond_A": 2.142, "bader_charge_e": 2.68}, "O": {"coordination": 3.3, "bond_A": 2.142, "bader_charge_e": -1.37}}, "mean_anion_shifts_from_fluorite_A": {"tetragonal_along_a": 0.311, "polar_along_c": 0.242, "antipolar_along_c": 0.238}}, "gap_eV": {"r²SCAN+rVV10": 4.24, "HSE06": 5.38}}, "uniform_reversal": {"by the tetragonal structure": {"motion": "The threefold oxygens go back through their fluorite sites, and the same layers end polar.", "barrier_meV_per_formula_unit": {"r²SCAN+rVV10": 39.9, "r²SCAN": 41.7, "PBEsol": 36.7, "HSE06": 38.2}, "polarisation_uC_per_cm2": {"r²SCAN+rVV10": 36.7, "r²SCAN": 35.7, "PBEsol": 37.1}, "steepest_slope_as_a_field_there_and_back_MV_per_cm": {"r²SCAN+rVV10": [8.6, 2.4], "r²SCAN": [9.2, 2.4], "PBEsol": [7.9, 2.5]}, "reversed_state's_energy_meV_per_formula_unit": {"r²SCAN+rVV10": 37.2, "r²SCAN": 37.4, "PBEsol": 34.1}, "r²SCAN+rVV10": {"band": "It began as a straight one by the undistorted tetragonal structure, since a band by way of the relaxed tetragonal minimum was higher.", "anions'_mean_travel_against_the_cations_A": 0.405, "effective_charge_of_an_anion_over_that_travel_e": -2.0, "images": {"charge_switched_uC_per_cm2": [0.0, 4.8, 10.0, 15.9, 22.1, 28.0, 33.4, 40.1, 47.4, 55.6, 63.3, 68.3, 73.4], "energy_meV_per_formula_unit": [0.0, 4.1, 13.3, 22.7, 27.2, 26.6, 23.9, 23.4, 28.5, 36.3, 39.8, 38.8, 37.2], "largest_force_left_eV_per_A": 0.08}}, "top": {"r²SCAN+rVV10": {"a_b_c_A": [5.225, 5.106, 5.113], "volume_per_cation_site_A3": 34.1, "by_element": {"Gd": {"coordination": 7.1, "bond_A": 2.317, "bader_charge_e": 2.21}, "Hf": {"coordination": 6.4, "bond_A": 2.129, "bader_charge_e": 2.73}, "Zr": {"coordination": 6.5, "bond_A": 2.143, "bader_charge_e": 2.69}, "O": {"coordination": 3.3, "bond_A": 2.148, "bader_charge_e": -1.37}}, "mean_anion_shifts_from_fluorite_A": {"tetragonal_along_a": 0.249, "polar_along_c": -0.103, "antipolar_along_c": -0.095}}, "gap_eV": {"r²SCAN+rVV10": 4.44, "HSE06": 5.57}}}, "with the layers changing roles": {"motion": "The spacer layers turn polar as the polar ones turn into spacers. Halfway is the Pbcn structure, or the tetragonal one where the antipolar shift vanishes.", "barrier_meV_per_formula_unit": {"r²SCAN+rVV10": 48.6, "r²SCAN": 46.9, "PBEsol": 46.0, "HSE06": 44.9}, "polarisation_uC_per_cm2": {"r²SCAN+rVV10": 41.7, "r²SCAN": 39.9, "PBEsol": 41.2, "LDA": 43.7}, "steepest_slope_as_a_field_there_and_back_MV_per_cm": {"r²SCAN+rVV10": [8.8, 1.6], "r²SCAN": [9.2, 1.6], "PBEsol": [8.2, 1.1], "LDA": [11.6, 2.7]}, "reversed_state's_energy_meV_per_formula_unit": {"r²SCAN+rVV10": 45.7, "r²SCAN": 44.3, "PBEsol": 44.5, "LDA": 37.7}, "antipolar_shift_near_halfway_A": {"r²SCAN+rVV10": 0.05, "r²SCAN": 0.06, "PBEsol": 0.04, "LDA": 0.03}, "r²SCAN+rVV10": {"anions'_mean_travel_against_the_cations_A": 0.466, "effective_charge_of_an_anion_over_that_travel_e": -1.97, "images": {"charge_switched_uC_per_cm2": [0.0, 3.3, 6.5, 10.1, 13.8, 17.8, 22.1, 26.9, 31.9, 37.4, 43.9, 49.8, 54.9, 60.0, 64.2, 68.6, 72.5, 76.3, 79.9, 83.4], "energy_meV_per_formula_unit": [0.0, 1.8, 6.3, 12.8, 19.6, 25.5, 29.4, 31.4, 31.6, 31.4, 33.2, 36.6, 40.6, 44.5, 47.0, 48.3, 48.5, 47.7, 46.4, 45.7], "largest_force_left_eV_per_A": 0.07}}, "top": {"r²SCAN+rVV10": {"a_b_c_A": [5.252, 5.111, 5.113], "volume_per_cation_site_A3": 34.31, "by_element": {"Gd": {"coordination": 6.8, "bond_A": 2.315, "bader_charge_e": 2.2}, "Hf": {"coordination": 6.4, "bond_A": 2.123, "bader_charge_e": 2.73}, "Zr": {"coordination": 6.2, "bond_A": 2.129, "bader_charge_e": 2.68}, "O": {"coordination": 3.3, "bond_A": 2.141, "bader_charge_e": -1.37}}, "mean_anion_shifts_from_fluorite_A": {"tetragonal_along_a": 0.285, "polar_along_c": -0.157, "antipolar_along_c": 0.162}}, "gap_eV": {"r²SCAN+rVV10": 4.22, "HSE06": 5.33}}}, "across the cation planes": {"motion": "The threefold oxygens go on through a plane of cations, by the Pbcm structure. That moves charge the opposite way to the other two routes.", "barrier_meV_per_formula_unit": {"r²SCAN+rVV10": 171.4, "r²SCAN": 180.0, "PBEsol": 168.3, "LDA": 169.2, "HSE06": 195.8}, "polarisation_uC_per_cm2": {"r²SCAN+rVV10": 69.4, "r²SCAN": 69.9, "PBEsol": 69.5, "LDA": 70.6}, "steepest_slope_as_a_field_there_and_back_MV_per_cm": {"r²SCAN+rVV10": [20.7, 30.0], "r²SCAN": [22.1, 32.1], "PBEsol": [21.8, 29.2], "LDA": [22.5, 29.5]}, "reversed_state's_energy_meV_per_formula_unit": {"r²SCAN+rVV10": 24.5, "r²SCAN": 25.1, "PBEsol": 23.0, "LDA": 22.8}, "r²SCAN+rVV10": {"anions'_mean_travel_against_the_cations_A": 0.76, "effective_charge_of_an_anion_over_that_travel_e": -2.01, "images": {"charge_switched_uC_per_cm2": [0.0, 6.5, 14.7, 24.5, 36.5, 50.3, 65.3, 86.3, 104.7, 116.6, 124.8, 132.1, 138.8], "energy_meV_per_formula_unit": [0.0, 7.7, 36.9, 80.1, 124.5, 160.2, 171.3, 157.5, 129.2, 112.5, 81.2, 35.7, 24.5], "largest_force_left_eV_per_A": 0.06}}, "top": {"r²SCAN+rVV10": {"a_b_c_A": [5.292, 5.015, 5.078], "volume_per_cation_site_A3": 33.69, "by_element": {"Gd": {"coordination": 6.6, "bond_A": 2.316, "bader_charge_e": 2.2}, "Hf": {"coordination": 6.1, "bond_A": 2.11, "bader_charge_e": 2.7}, "Zr": {"coordination": 6.4, "bond_A": 2.143, "bader_charge_e": 2.67}, "O": {"coordination": 3.1, "bond_A": 2.123, "bader_charge_e": -1.36}}, "mean_anion_shifts_from_fluorite_A": {"tetragonal_along_a": 0.344, "polar_along_c": 0.597, "antipolar_along_c": 0.595}}, "gap_eV": {"r²SCAN+rVV10": 3.66, "HSE06": 4.74}}}}, "easiest_uniform_route": {"r²SCAN+rVV10": "by the tetragonal structure", "r²SCAN": "by the tetragonal structure", "PBEsol": "by the tetragonal structure", "HSE06": "by the tetragonal structure"}, "lowest_free_path_found": {"search": "PET-MAD relaxed 14 paths, towards 3 reversed states. The one that was kept, by its r²SCAN+rVV10 top, began as the route by the tetragonal structure, taken as a moving front. It has 2 high summits in PET-MAD, of which r²SCAN+rVV10 refined 1.", "barrier_meV_per_formula_unit": {"r²SCAN+rVV10": 37.3, "r²SCAN": 37.6, "PBEsol": 34.3, "HSE06": 35.3}, "note": "Its rows of oxygen are in step at its top, as at a saddle of uniform reversal, though a single atom can lead the motion there. That top is lower than the bands above found.", "r²SCAN+rVV10": {"barrier_eV_per_cell": 1.19, "rows_of_oxygen_at_the_top": {"under a fifth of the way": 0, "on their way": 0, "over four fifths of the way": 8}}, "top": {"r²SCAN+rVV10": {"a_b_c_A": [5.24, 5.098, 5.121], "by_element": {"Gd": {"coordination": 6.9, "bond_A": 2.312, "bader_charge_e": 2.21}, "Hf": {"coordination": 6.5, "bond_A": 2.128, "bader_charge_e": 2.73}, "Zr": {"coordination": 6.5, "bond_A": 2.143, "bader_charge_e": 2.68}, "O": {"coordination": 3.3, "bond_A": 2.147, "bader_charge_e": -1.37}}, "mean_anion_shifts_from_fluorite_A": {"tetragonal_along_a": 0.272, "polar_along_c": -0.159, "antipolar_along_c": -0.149}}, "gap_eV": {"r²SCAN+rVV10": 4.36, "HSE06": 5.5}}}, "changes": {"from": "Hf0.75Zr0.25O2, stress-free", "the barrier to uniform reversal by the tetragonal structure, in meV per formula unit": {"r²SCAN+rVV10": -33.5, "r²SCAN": -30.8, "PBEsol": -32.4, "HSE06": -31.5, "methods_agree_on_the_sign": "yes among these, but there is no value in LDA"}, "the barrier to uniform reversal with the layers changing roles, in meV per formula unit": "Not compared, as the two cases' bands pass by different structures halfway.", "the barrier to uniform reversal across the cation planes, in meV per formula unit": {"r²SCAN+rVV10": 13.6, "r²SCAN": 8.4, "PBEsol": 7.0, "LDA": 12.1, "HSE06": 5.1, "methods_agree_on_the_sign": "yes"}, "the barrier on the lowest free path found, in meV per formula unit": {"methods_agree_on_the_sign": "yes among these, but there is no value in LDA", "note": "The two paths lead to different reversed states, by different routes, which the methods can rank differently. The two paths differ in kind, as only one has its rows in step at its top."}, "the polarisation that reverses by the tetragonal structure, in μC/cm²": {"r²SCAN+rVV10": -17.1, "r²SCAN": -16.4, "PBEsol": -17.3, "methods_agree_on_the_sign": "yes among these, but there is no value in LDA"}, "the polarisation that reverses across the cation planes, in μC/cm²": {"r²SCAN+rVV10": 1.6, "r²SCAN": 1.0, "PBEsol": 2.2, "LDA": 3.5, "methods_agree_on_the_sign": "yes"}}, "r²SCAN+rVV10_structure_at_the_top_by_the_tetragonal_structure": {"cell_A": [[10.45, 0.0, 0.0], [0.0, 10.211, 0.0], [0.0, 0.0, 10.226]], "fractional_positions": {"Gd": "0.9883 0.0065 0.0214; 0.2529 0.5107 0.2766; 0.4985 0.4987 0.5159; 0.4959 0.7545 0.7669", "Hf": "0.9934 0.0042 0.5248; 0.0021 0.2579 0.7706; 0.9890 0.5074 0.5275; 0.0176 0.7499 0.2745; 0.2516 0.0016 0.7741; 0.2334 0.2435 0.0032; 0.2408 0.2412 0.5241; 0.2567 0.5073 0.7728; 0.2382 0.7406 0.5316; 0.4897 0.0102 0.0272; 0.5147 0.2371 0.2776; 0.4989 0.2531 0.7813; 0.5178 0.5057 0.0075; 0.5170 0.7352 0.2509; 0.7666 0.0100 0.2798; 0.7648 0.0077 0.7690; 0.7348 0.2454 0.0315; 0.7400 0.2469 0.5312; 0.7581 0.5104 0.7737; 0.7414 0.7625 0.0092; 0.7347 0.7477 0.5163", "Zr": "0.0108 0.2527 0.2769; 0.9948 0.5107 0.0247; 0.0058 0.7415 0.7762; 0.2379 0.0063 0.2641; 0.2502 0.7558 0.0203; 0.4983 0.0153 0.5365; 0.7668 0.5128 0.2743", "O": "0.1386 0.1341 0.1448; 0.1041 0.1153 0.3938; 0.1451 0.1080 0.6406; 0.1110 0.1318 0.8872; 0.1156 0.3782 0.1267; 0.1586 0.3503 0.3850; 0.0846 0.3536 0.6185; 0.1539 0.3679 0.8712; 0.1436 0.6381 0.1422; 0.1098 0.6237 0.4047; 0.1318 0.6071 0.6505; 0.1137 0.6225 0.8976; 0.1116 0.8778 0.1444; 0.1734 0.8673 0.3890; 0.0839 0.8559 0.6276; 0.1492 0.8671 0.8819; 0.3853 0.1497 0.1436; 0.3612 0.0992 0.4029; 0.3948 0.1299 0.6582; 0.3517 0.1242 0.8967; 0.4036 0.3676 0.3620; 0.3378 0.3704 0.6445; 0.3971 0.3725 0.9115; 0.4068 0.6026 0.1405; 0.3711 0.6792 0.3896; 0.3695 0.6243 0.6420; 0.3592 0.6216 0.9000; 0.3615 0.8759 0.1753; 0.3394 0.8877 0.6317; 0.3856 0.8852 0.9103; 0.6373 0.1071 0.1529; 0.6144 0.1190 0.4064; 0.6398 0.1127 0.6527; 0.5961 0.1334 0.9088; 0.5778 0.3559 0.1298; 0.6685 0.3604 0.3782; 0.5966 0.3519 0.6422; 0.6553 0.3772 0.8888; 0.6543 0.6195 0.1362; 0.6222 0.6199 0.3813; 0.6485 0.6179 0.6406; 0.6198 0.6234 0.8914; 0.5816 0.8491 0.0991; 0.6471 0.8662 0.3560; 0.5857 0.8577 0.5990; 0.6535 0.8833 0.8698; 0.8792 0.1493 0.1538; 0.8609 0.1442 0.4024; 0.8953 0.1372 0.6470; 0.8468 0.1477 0.8913; 0.8386 0.3982 0.1154; 0.9210 0.4073 0.3652; 0.8393 0.3951 0.6209; 0.9136 0.4029 0.8663; 0.9033 0.6395 0.1496; 0.8649 0.6470 0.3958; 0.8888 0.6400 0.6446; 0.8610 0.6367 0.8975; 0.8295 0.8920 0.1270; 0.9217 0.9030 0.3629; 0.8297 0.9030 0.6049; 0.8970 0.8845 0.8619"}}, "notes_on_the_results": {"doubts": ["In LDA, the reversed state of the route by the tetragonal structure relaxed to a structure nearer to the tetragonal phase. It ended 0.29 Å rms from the pure tetragonal phase, with 1 atom over 0.7 Å from its sites, and 19% of the way to the antipolar phase.", "On the route with the layers changing roles, in LDA, an atom ends on another site than its own, as when it fills a vacancy. That hop is part of the route's energies and of the charge that it moves.", "In LDA no saddle was found near the free path's top, so it has no value there."]}, "run_times": ["tighter r²SCAN+rVV10 relaxations of the phases in our DFT code, 12 runs (94 atoms): 65 to 122 s each on 8 vCPUs (AMD EPYC 9755).", "one route's r²SCAN+rVV10 relaxations and elastic bands in our DFT code, with starts and steps from PET-MAD, 4 runs (94 atoms): 929 to 3,207 s each on 8 vCPUs (AMD EPYC 9755).", "a search for paths with PET-MAD, and its r²SCAN+rVV10 saddles in our DFT code, 2 runs (94 atoms): 1,243 to 1,794 s each on 16 vCPUs (AMD EPYC 9755).", "r²SCAN+rVV10 single points in our DFT code, with a search for lower electronic states and Bader charges (94 atoms): 2,523 s on 8 vCPUs (AMD EPYC 9755).", "the phases, bands and saddle relaxed again in r²SCAN, in our DFT code, with steps from PET-MAD (94 atoms): 2,971 s on 8 vCPUs (AMD EPYC 9755).", "tighter r²SCAN relaxations of the phases in our DFT code (94 atoms): 321 s on 8 vCPUs (AMD EPYC 9755).", "r²SCAN single points in our DFT code, with a search for lower electronic states (94 atoms): 1,114 s on 8 vCPUs (AMD EPYC 9755).", "the phases, bands and saddle relaxed again in PBEsol, in our DFT code, with steps from PET-MAD (94 atoms): 1,797 s on 8 vCPUs (AMD EPYC 9755).", "tighter PBEsol relaxations of the phases in our DFT code (94 atoms): 231 s on 8 vCPUs (AMD EPYC 9755).", "PBEsol single points in our DFT code, with a search for lower electronic states (94 atoms): 538 s on 8 vCPUs (AMD EPYC 9755).", "the phases, bands and saddle relaxed again in LDA, in our DFT code, with steps from PET-MAD (94 atoms): 2,030 s on 8 vCPUs (AMD EPYC 9755).", "tighter LDA relaxations of the phases in our DFT code (94 atoms): 185 s on 8 vCPUs (AMD EPYC 9755).", "LDA single points in our DFT code, with a search for lower electronic states (94 atoms): 458 s on 8 vCPUs (AMD EPYC 9755).", "HSE06 single points in our DFT code, with a search for lower electronic states, 3 runs (94 atoms): 14 to 74 s each on one H100.", "r²SCAN+rVV10 single points in our DFT code, with a search for lower electronic states and Berry phases (94 atoms): 3,457 s on 8 vCPUs (AMD EPYC 9755).", "r²SCAN single points in our DFT code, with a search for lower electronic states and Berry phases (94 atoms): 3,074 s on 8 vCPUs (AMD EPYC 9755).", "PBEsol single points in our DFT code, with a search for lower electronic states and Berry phases (94 atoms): 2,322 s on 8 vCPUs (AMD EPYC 9755).", "LDA single points in our DFT code, with a search for lower electronic states and Berry phases (94 atoms): 1,203 s on 8 vCPUs (AMD EPYC 9755).", "r²SCAN+rVV10 single points in our DFT code, with a search for lower electronic states, 2 runs (94 atoms): 279 to 328 s each on 8 vCPUs (AMD EPYC 9755)."]}